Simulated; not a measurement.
{"formula": "ZrTeS2", "space_group": "P2_1/m", "property": "Bader charges", "method": {"name": "r²SCAN+rVV10, with Bader's analysis of the density", "program": "our DFT code", "known_error": "In our tests on over 100 crystals, our DFT code's and VASP's mean charges of an element differed by 0.01 e in the median, and by about 0.3 e at most, in perchlorates, where our DFT code's match a calculation with all the electrons."}, "notes": ["Sites are numbered by element in the order of the structure's list, and are given only where an element's atoms differ by 0.05 e or more.", "A Bader charge is not an oxidation state: in a salt it's usually smaller, and in an alloy it also counts how the atoms share the space.", "Our own script averages the atoms' charges, and gives any maximum of the density on a bond between two like atoms of a non-metal or metalloid to those atoms.", "The values leave out spin–orbit coupling."], "caution": "The crystal's structure or ground state is in some doubt; see the notes after the results.", "structure": {"cell": {"a": 5.141, "b": 3.771, "c": 9.831, "beta": 101.83}, "sites": [["Zr", "2e", 0.1925, 0.25, 0.356], ["Te", "2e", 0.6502, 0.25, 0.8487], ["S", "2e", 0.0954, 0.25, 0.7888], ["S", "2e", 0.7281, 0.25, 0.4548]], "relaxed_in": "r²SCAN+rVV10", "starting_structure": "a calculated one from the Open Quantum Materials Database"}, "values": {"mean_charges_e": {"Zr": 2.04, "Te": -0.03, "S": -1.01}, "charges_of_unlike_sites_e": {"S1": -0.88, "S2": -1.14}, "mean_basin_volumes_Å3": {"Zr": 12.8, "Te": 33.1, "S": 23.7}}, "ground_state": {"method": "r²SCAN+rVV10", "program": "our DFT code", "energy_above_hull_meV_per_atom": 68, "magnetic_order": "none"}, "notes_on_the_results": {"notes": ["The remaining notes are on the crystal's structure and ground state.", "In r²SCAN+rVV10, a gap as narrow as this crystal's is often half the real one, or less."]}, "run_times": {"this_property": ["Our DFT code, r²SCAN+rVV10 single point with Bader charges (8 atoms, 216 k-points): 23 s on 4 vCPUs (AMD EPYC)."]}}